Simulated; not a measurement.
{"formula": "Nb3Fe", "space_group": "P2_1/m", "property": "magnetic ground state among collinear orders", "method": {"name": "r²SCAN", "program": "dft", "known_error": "On metals of V to Ni other than oxides and halides in our tests, it told rightly whether a magnet has a net moment or is an antiferromagnet in 82 of 96, made strong magnets' net moments 14% too large on average, and gave moments to 13 of 22 that have no magnetic order. Its competing phases and elements may have used any of our builds. Put on one zero, their energies agreed within 0.13 meV per atom in nine of ten, but about one magnetic run in fifty ended in another state."}, "notes": ["The moments are spins alone, and a site's is that within a sphere whose radius is about 0.4 of its atom's shortest bond.", "A label such as Nb1 counts that element's sites, in the structure's order.", "The polarisation is averaged over about 0.1 eV.", "Moments that are too large can reverse the polarisation's sign, as they do in iron.", "r²SCAN puts the magnetic metals Cr, Fe and Co too low in energy beside many of their compounds, so one that has been made can seem unstable, most of all where that element is among its competing phases.", "In our tests r²SCAN made most magnetic metals' net moments too large, a few by over half. A weak moment can be several times too large, and even a large one may not be real."], "caution": "Some of these results are doubtful; see the notes after them.", "structure": {"cell": {"a": 3.045, "b": 8.611, "c": 5.176, "beta": 102.73}, "sites": [["Nb", "2e", 0.0814, 0.25, 0.1667], ["Nb", "4f", 0.3325, 0.0476, 0.7365], ["Fe", "2e", 0.7708, 0.25, 0.5662]], "relaxed_in": "r²SCAN", "starting_structure": "a calculated one from the Alexandria database"}, "values": {"magnetic_order": "ferromagnetic", "kind_of_order_is_decided_in_this_method": false, "net_moment_μB_per_formula_unit": 0.34, "magnetisation_T": 0.06, "site_moments_μB": {"Nb1": -0.09, "Nb2": -0.09, "Fe": 0.85}, "spin_polarisation_at_fermi_level_percent": 0, "list_of_orders": [{"order": "spins opposed in all of the Fe–Fe pairs at 4.61 Å and none at 5.18 Å", "energy_meV_per_magnetic_atom": -1.1}, {"order": "parallel spins", "energy_meV_per_magnetic_atom": 0}, {"order": "spins opposed in half of the Fe–Fe pairs at 4.61 Å and none at 5.18 Å", "energy_meV_per_magnetic_atom": 0.4}, {"order": "spins opposed in half of the Fe–Fe pairs at 4.61 Å and all at 5.18 Å", "energy_meV_per_magnetic_atom": 1.9}]}, "ground_state": {"method": "r²SCAN", "program": "dft", "energy_above_hull_meV_per_atom": 148}, "notes_on_the_results": {"notes": ["By their coarse meshes of k-points, the list's energies can be several meV off.", "Another structure of this formula, one built by analogy with a form of Nb₃Os, in space group Pm-3n, lies 105 meV per atom below the crystal.", "The magnetic order is undecided, since the lowest states are too close to rank with confidence. One of them has opposed spins and no net moment, and the values are for another.", "This is the lowest state found from 20 collinear starts. The list's distances and energies, per Fe, are from rougher runs with fewer k-points, on the structure relaxed from parallel spins. With the full k-points, and relaxed only where that promised a gain, the best other state lies 0.9 meV per Fe higher. The list leaves out further states, from +2.9 up."]}}